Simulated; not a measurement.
{"formula": "BaAcMnO4", "space_group": "I4mm", "property": "relaxed structure and formation energy", "method": {"name": "r²SCAN+U (U = 1.7 eV on Mn)", "program": "dft", "known_error": "On oxides and halides with a U in our tests, it missed measured formation enthalpies by 0.03 eV per atom and volumes by 1% on average."}, "notes": ["A learned potential took the relaxation's first steps, and DFT finished it. No distortion of lower symmetry was looked for, except any that an order of spins or orbitals brings, so the crystal may be unstable against one.", "The values with spin–orbit coupling rest on a further run, with no atom moved and the spins started along c. All the others leave it out.", "The hull is built from a list of measured and predicted phases of these elements, in the same method. Most of those were relaxed by a learned potential and then loosely by DFT, which in a few left the potential's cell as it was.", "The energies of the metals with a U, and of O₂, F₂ and Cl₂, each have a shift that is fitted to measured formation enthalpies.", "The states at the Fermi level are averaged over about 0.1 eV.", "A label such as O1 counts that element's sites, in the structure's order.", "The formation energy is relative to bcc Ba, Mn's fitted energy, fcc Ac and O₂'s fitted energy.", "Our list of phases has no other structure of this formula, so none was compared.", "Actinium has no stable isotope, so this crystal is radioactive.", "r²SCAN+U can choose the wrong magnetic order, or give one to a crystal that really has none."], "caution": "Some of these results are doubtful; see the notes after them.", "values": {"formation_energy_eV_per_atom": -2.971, "energy_above_hull_meV_per_atom": 12, "band_gap_eV": 0.0, "states_at_fermi_level_per_eV_per_atom": 0.13, "unenhanced_sommerfeld_coefficient_mJ_per_K2_per_mol_of_atoms": 0.3, "density_g_per_cm3": 7.68, "volume_Å3_per_atom": 14.94, "magnetic_order": "ferromagnetic", "kind_of_order_is_decided_in_this_method": false, "net_moment_μB_per_formula_unit": 4.0, "formation_energy_with_spin_orbit_eV_per_atom": -2.968, "band_gap_with_spin_orbit_eV": 0.0, "states_at_fermi_level_with_spin_orbit_per_eV_per_atom": 0.13, "dimensions_of_bonding": 3, "is_polar": true, "nearest_neighbours_Å": {"Mn–O": 1.99, "Ac–O": 2.53, "Ba–O": 2.62}, "neighbours": {"Ba": "9 O (1 at 2.62, 4 at 2.81 and 4 at 2.84 Å)", "Mn": "6 O (4 at 1.99, 1 at 2.12 and 1 at 2.19 Å) [MnO₆ octahedron, angles 86 to 94°]", "Ac": "9 O (1 at 2.53, 4 at 2.65 and 4 at 2.83 Å)", "O1": "1 Mn at 2.12 Å, 1 Ba at 2.62 Å and 4 Ac at 2.83 Å", "O2": "1 Mn at 2.19 Å, 1 Ac at 2.53 Å and 4 Ba at 2.84 Å", "O3": "2 Mn at 1.99 Å (173° apart), 2 Ac at 2.65 Å and 2 Ba at 2.81 Å"}, "shortest_distances_of_other_pairs_Å": {"Ba–Mn": 3.37, "Mn–Ac": 3.38, "Ba–Ac": 3.73, "Ba–Ba": 3.98, "Mn–Mn": 3.98, "Ac–Ac": 3.98}, "lowest_mixture_of_other_formulas": [{"formula": "BaAc2Mn2O7", "space_group": "I4/mmm", "share_of_atoms": 0.571, "formation_energy_eV_per_atom": -2.997, "structure_is_by_analogy": true}, {"formula": "Ba4Mn2O7", "space_group": "Cmce", "share_of_atoms": 0.309, "formation_energy_eV_per_atom": -2.684, "structure_is_by_analogy": true}, {"formula": "Ac2O3", "space_group": "P-3m1", "share_of_atoms": 0.119, "formation_energy_eV_per_atom": -3.688, "structure_is_from": "the Materials Project"}], "energy_above_that_mixture_meV_per_atom": 12}, "structure": {"cell": {"a": 3.981, "c": 13.192}, "sites": [["Ba", "2a", 0, 0, 0], ["Mn", "2a", 0, 0, 0.3595], ["Ac", "2a", 0, 0, 0.7175], ["O", "2a", 0, 0, 0.1985], ["O", "2a", 0, 0, 0.5256], ["O", "4b", 0, 0.5, 0.3499]], "relaxed_in": "r²SCAN+U (U = 1.7 eV on Mn)", "before_relaxation": {"source": "a calculated one from the Alexandria database", "space_group": "I4mm", "cell": {"a": 4.044, "c": 13.197}, "sites": [["Ba", "2a", 0, 0, 0], ["Mn", "2a", 0, 0, 0.3584], ["Ac", "2a", 0, 0, 0.718], ["O", "2a", 0, 0, 0.1982], ["O", "2a", 0, 0, 0.5267], ["O", "4b", 0, 0.5, 0.3486]]}}, "notes_on_the_results": {"notes": ["Through its 9 O, Ba shares faces with 4 Ba, 4 Mn and 1 Ac, edges with 4 Ac, and corners with 4 Ba, 1 Mn and 4 Ac. Through its 6 O, Mn shares faces with 4 Ba and 4 Ac, and corners with 1 Ba, 4 Mn (Mn–O–Mn 173°) and 1 Ac. Through its 9 O, Ac shares faces with 1 Ba, 4 Mn and 4 Ac, edges with 4 Ba, and corners with 4 Ba, 1 Mn and 4 Ac.", "The magnetic order is undecided, since the lowest states are too close to rank with confidence.", "The Mn ions lie on a symmetry axis and, by a rough count from the net moment, may have their d level partly filled, and no run started from a Jahn–Teller distortion that alternates from ion to ion. So r²SCAN+U could have missed a gap that needs such a distortion, or an order of the orbitals or charges.", "Occupations of the d shells' natural orbitals, out of 1 for each spin, with U = 1.7 eV on Mn: Mn, majority 1.00, 0.99 × 2, 0.83, 0.71 and minority 0.18, 0.17, 0.07, 0.06 × 2.", "The electrons with a U may settle in several states, and this is the lowest that a search found in this cell.", "Its electrons could fill whole bands, but these overlap the next by at least 1.47 eV.", "The crystal comes out as a metal with its U, which suits insulators: a U favours moments, and an order of charges or orbitals that would open a gap can be missed."]}, "run_times": {"relaxation_and_ground_state": ["The learned potential PET-OMat, first guess at the structure, which DFT may not use (7 atoms): 13 s on 4 vCPUs (AMD EPYC).", "r²SCAN+U single point, 10 runs (spin-polarised): from 15 s (7 atoms, 75 k-points, light settings) to 2.4 min (14 atoms, 144 k-points, light settings) on 4 vCPUs (Intel Xeon), summing to 8.7 min.", "r²SCAN+U single point, 4 runs (spin-polarised): from 25 s (14 atoms, 144 k-points, light settings) to 54 s (28 atoms, 144 k-points, light settings) on 16 vCPUs, summing to 2.6 min.", "r²SCAN+U search for the lowest filling of the orbitals, 2 runs (7 atoms, 32 k-points, spin-polarised, light settings): 11 to 12 s each on 4 vCPUs (Intel Xeon).", "r²SCAN+U relaxation, 5 runs (spin-polarised): from 62 s (14 atoms, 120 k-points, 2 steps) to 8.2 min (14 atoms, 200 k-points, 17 steps) on 16 vCPUs (Intel Xeon), summing to 17 min.", "r²SCAN+U single point with band energies (7 atoms, 972 k-points, bands at 184 k-points, spin-polarised): 62 s on 16 vCPUs (Intel Xeon).", "r²SCAN+U single point with band energies (7 atoms, 972 k-points, bands at 10 k-points, spin-polarised): 1.7 min on 4 vCPUs (Intel Xeon).", "r²SCAN+U single point with density of states (7 atoms, 243 k-points, 1,944-point k-mesh for the density of states, spin-polarised): 11 s on 16 vCPUs (AMD EPYC).", "r²SCAN+U+SOC single point with density of states (7 atoms, 243 k-points, 1,944-point k-mesh for the density of states): 71 s on 16 vCPUs (Intel Xeon).", "Together these used 6.5 vCPU-hours."]}}